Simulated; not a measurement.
{"formula": "Ag2TeS3", "space_group": "Cc", "property": "surface energy and band edges", "of": {"face": "(1 1 -1)", "terminations": ["S, with Ag at 0.92 Å beneath it as cut", "AgS, with Ag at 0.33 Å beneath it as cut"]}, "method": {"name": "r²SCAN on a slab", "program": "dft"}, "notes": ["The cut breaks 9.6 Ag–S (2.60 to 2.80 Å) bonds per nm², for the two new faces together.", "The slab's two sides differ, so its energy and stress are their means, and any pair of numbers is in the order of the terminations.", "The slab is bare and stoichiometric. A learned potential (PET-OMat) chose its cut.", "The values leave out spin–orbit coupling.", "The remaining notes are on the crystal's structure and ground state.", "r²SCAN puts Cu's and Ag's filled d levels too high, so such a compound's gap is typically 0.6 to 1.1 eV too narrow, and can close."], "caution": "Some of these results are doubtful; see the notes after them.", "values": {"mean_surface_energy_J_per_m2": null, "ionisation_energy_eV": null, "electron_affinity_eV": null}, "structure": {"cell": {"a": 6.832, "b": 11.562, "c": 7.987, "beta": 115.79}, "sites": [["Ag", "4a", 0, 0.0499, 0], ["Ag", "4a", 0.004, 0.2808, 0.455], ["Te", "4a", 0.0149, 0.3954, 0.9857], ["S", "4a", 0.2308, 0.2287, 0.1007], ["S", "4a", 0.2598, 0.4601, 0.6801], ["S", "4a", 0.281, 0.128, 0.6375]], "relaxed_in": "r²SCAN", "starting_structure": "a measured one from the Crystallography Open Database", "slab": {"atoms": 36, "thickness_A": 16.4, "surface_cell": {"a": 6.71, "b": 7.94, "gamma": 77.6}}}, "ground_state": {"method": "r²SCAN", "program": "dft", "energy_above_hull_meV_per_atom": 0, "magnetic_order": "none"}, "notes_on_the_results": {"notes": ["As cut, the slab has an electric field inside, from a polar cut or from charge that passes between its sides, and it wasn't relaxed. Another termination of this face needn't have one. Such a field tilts a slab's levels, and makes its energy depend on its thickness. So its figures are unreliable, and none is given as a value."], "on_the_method": {"known_error": "None applies, since it gives no value."}}, "run_times": {"this_property": ["The learned potential PET-OMat, first guess at the structure, which DFT may not use (12 atoms): 14 s on 4 vCPUs (AMD EPYC).", "The learned potential PET-OMat, screening and relaxations of candidate slabs, 5 runs (at most 128 atoms): from 69 s (1 face) to 4.9 min (14 faces) on 16 vCPUs (AMD EPYC), summing to 13 min.", "r²SCAN relaxation in a fixed cell, 4 runs (9 k-points, cell with vacuum): from 24 s (24 atoms, 7 steps) to 33 s (36 atoms, 7 steps) on 16 vCPUs (AMD EPYC), summing to 2.0 min.", "r²SCAN single point, 9 runs: from 16 s (12 atoms, 54 k-points) to 36 s (24 atoms, 9 k-points, cell with vacuum) on 4 vCPUs (AMD EPYC), summing to 3.6 min.", "r²SCAN single point, 19 runs: from 12 s (24 atoms, 24 k-points) to 8.3 min (120 atoms, 24 k-points, cell with vacuum) on 16 vCPUs (AMD EPYC), summing to 35 min.", "r²SCAN single point with band energies, 2 runs (36 atoms, 9 k-points, bands at 20 k-points, cell with vacuum): 40 to 42 s each on 16 vCPUs (AMD EPYC).", "r²SCAN single point with band energies, 2 runs (12 atoms, bands at 1 k-point): 11 s (3×3×3 k-mesh) and 14 s (36 k-points) on 4 vCPUs (AMD EPYC).", "HSE06 single point with band energies (12 atoms, 36 k-points, bands at 3 k-points): 38 s on 16 vCPUs (AMD EPYC).", "HSE06 single point, 2 runs (24 atoms, 4 k-points, cell with vacuum): 29 to 32 s each on 16 vCPUs (AMD EPYC).", "Together these used 14 vCPU-hours.", "These runs were for 10 cuts of its faces together."]}}